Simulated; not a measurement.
{"formula": "CsAgPdCl6", "space_group": "P312", "property": "relaxed structure and formation energy", "method": {"name": "r²SCAN+rVV10", "program": "dft"}, "notes": ["A learned potential took the relaxation's first steps, and DFT finished it. No distortion of lower symmetry was looked for, except any that an order of spins or orbitals brings, so the crystal may be unstable against one.", "The hull is built from a list of measured and predicted phases of these elements, in the same method. Most of those were relaxed by a learned potential and then loosely by DFT, which in a few left the potential's cell as it was.", "In our tests the cohesive energies of 22 transition metals missed by 0.4 eV per atom on average, and a compound carries its elements' errors in proportion.", "The formation energy is relative to bcc Cs, fcc Ag, fcc Pd (ferromagnetic in r²SCAN+rVV10, unlike the real metal; the moments lower that metal by about 10 meV per Pd atom) and Cl₂ molecules.", "Our list of phases has no other structure of this formula, so none was compared.", "r²SCAN+rVV10 puts Cu's and Ag's filled d levels too high, so such a compound's gap is typically 1 to 2 eV too narrow, and can close."], "values": {"formation_energy_eV_per_atom": -1.008, "energy_above_hull_meV_per_atom": 93, "cohesive_energy_eV_per_atom": 2.82, "band_gap_eV": 0.74, "gap_is_direct": false, "least_direct_gap_eV": 0.78, "density_g_per_cm3": 3.25, "volume_Å3_per_atom": 31.78, "magnetic_order": "none", "dimensions_of_bonding": 3, "is_polar": false, "nearest_neighbours_Å": {"Pd–Cl": 2.33, "Ag–Cl": 2.71, "Cs–Cl": 3.41}, "neighbours": {"Cs": "6 Cl at 3.41 Å [CsCl₆ octahedron, angles 78 to 108°]", "Ag": "6 Cl at 2.71 Å [AgCl₆ octahedron, angles 73 to 97°]", "Pd": "6 Cl at 2.33 Å [PdCl₆ octahedron]", "Cl": "1 Pd at 2.33 Å, 1 Ag at 2.71 Å (Pd–Cl–Ag 100°) and 1 Cs at 3.41 Å"}, "shortest_distances_of_other_pairs_Å": {"Ag–Pd": 3.86}, "lowest_mixture_of_other_formulas": [{"formula": "Ag2PdCl6", "space_group": "Pnnm", "share_of_atoms": 0.5, "formation_energy_eV_per_atom": -0.67, "structure_is_from": "OQMD"}, {"formula": "Cs2PdCl6", "space_group": "Fm-3m", "share_of_atoms": 0.5, "formation_energy_eV_per_atom": -1.532, "structure_is_from": "the Materials Project"}], "energy_above_that_mixture_meV_per_atom": 93}, "structure": {"cell": {"a": 6.677, "c": 7.408}, "sites": [["Cs", "1a", 0, 0, 0], ["Ag", "1d", "1/3", "2/3", 0.5], ["Pd", "1f", "2/3", "1/3", 0.5], ["Cl", "6l", 0.3884, 0.0423, 0.682]], "relaxed_in": "r²SCAN+rVV10", "before_relaxation": {"source": "a calculated one from the Alexandria database", "space_group": "P312", "cell": {"a": 6.858, "c": 7.473}, "sites": [["Cs", "1a", 0, 0, 0], ["Ag", "1d", "1/3", "2/3", 0.5], ["Pd", "1f", "2/3", "1/3", 0.5], ["Cl", "6l", 0.3945, 0.0437, 0.6816]]}}, "notes_on_the_results": {"notes": ["Through its 6 Cl, Ag shares edges with 3 Pd. Through its 6 Cl, Pd shares edges with 3 Ag. That count leaves out Cs.", "No moments survive from a start with parallel spins.", "The band gap is indirect, from Γ to a point near k = (0.66, −0.33, 0.07). The least direct gap lies at a point near k = (0.34, 0.32, 0.04). Here k is in the reciprocal axes of the conventional cell."], "on_the_method": {"known_error": "On compounds with a large volume per atom in our tests, it missed measured formation enthalpies by 0.06 eV per atom and volumes by 1.7% on average. Its competing phases and elements may have used any of our builds. Put on one zero, their energies agreed within 0.13 meV per atom in nine of ten, but about one magnetic run in fifty ended in another state."}}, "run_times": {"relaxation_and_ground_state": ["The learned potential PET-MAD, first guess at the structure, which DFT may not use (9 atoms): 12 s on 4 vCPUs (AMD EPYC).", "r²SCAN+rVV10 single point, 3 runs (9 atoms): from 14 s (48 k-points, spin-polarised) to 37 s (192 k-points) on 4 vCPUs, summing to 76 s.", "r²SCAN+rVV10 relaxation (9 atoms, 81 k-points, 5 steps): 9 s on 16 vCPUs (Intel Xeon).", "r²SCAN+rVV10 single point with band energies (9 atoms, 96 k-points, bands at 66 k-points): 11 s on 16 vCPUs (Intel Xeon).", "r²SCAN+rVV10 single point with band energies, 2 runs (9 atoms, 96 k-points): 28 s (bands at 27 k-points) and 35 s (bands at 42 k-points) on 4 vCPUs (Intel Xeon).", "Together these used 15 vCPU-minutes."]}}